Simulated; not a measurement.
{"formula": "AgCuZnSnTe4", "space_group": "I-4", "property": "point defect", "of": {"defect": "Sr on Ag's site"}, "method": {"name": "r²SCAN+rVV10 supercell at one k-point, searched from several starting structures in PBEsol, corrected for its size, and set against HSE06's band edges", "program": "VASP 6.6.1, with our DFT code for the band edges and the permittivity, and pydefect 0.10.1 for the correction", "known_error": "Twenty donors' levels were 0.15 eV from measured ones on average, but the seven deeper than 0.1 eV were 0.4 off and the worst 1.4; formation energies were 0.5 eV off for Schottky and Frenkel pairs, nearly all in halides, and a like calculation of neutral oxygen vacancies was 0.8 eV off; those tests had no host whose gap r²SCAN closes."}, "notes": ["Charges from +1 to −1 were calculated, in a supercell of 48 atoms whose images lie 11.6 Å apart. There, at one mean-value k-point, away from Γ, VASP relaxed nine defect structures with PBEsol, and then, with r²SCAN+rVV10, the best at each charge that the defect held. A relaxation stops, often at its first step in the second functional, once it is predicted to gain under 4 meV more in the first or 8 meV in the second, and that gain is counted. One that runs out of steps may have up to 50 meV left. The size correction (after Kumagai and Oba) uses a static permittivity of 10.8 to 11.4 by axis, from our DFT code's perturbation theory with r²SCAN. That functional gives this crystal next to no gap, so the permittivity is a rough one, from a coarse k-mesh that avoids the points of high symmetry, and with the response to a field in HSE06.", "The remaining notes are on the crystal's structure and ground state.", "r²SCAN+rVV10 puts Cu's and Ag's filled d levels too high, so such a compound's gap is typically 0.6 to 1.1 eV too narrow, and can close."], "caution": "Some of these results are doubtful; see the notes after them.", "structure": {"cell": {"a": 6.198, "c": 12.423}, "sites": [["Ag", "2a", 0, 0, 0], ["Cu", "2b", 0, 0, 0.5], ["Zn", "2c", 0, 0.5, 0.25], ["Sn", "2d", 0, 0.5, 0.75], ["Te", "8g", 0.2263, 0.2468, 0.3807]], "relaxed_in": "r²SCAN+rVV10", "starting_structure": "a calculated one from the Open Quantum Materials Database"}, "values": {"host_band_gap_eV": 0.44, "stable_charges": [1, 0], "transition_levels": [{"charges": "+1/0", "above_valence_band_eV": 0.43, "below_conduction_band_eV": 0.01, "kind": "shallow donor"}], "formation_energy_with_fermi_level_at_valence_band_top_eV": {"+1": 1.69, "0": 2.12}, "formation_energy_with_fermi_level_in_mid_gap_eV": 1.91, "growth_for_these_energies": {"favours_the_defect": "most", "chemical_potentials_from_elements_at_0_K_eV": {"Sr": -4.08, "Ag": -0.12}, "in_equilibrium_with": ["the phases into which the crystal would decompose, in its place", "elemental Te", "solid Ag₂Te from the Materials Project", "solid SrTe from the Materials Project"]}}, "ground_state": {"method": "r²SCAN+rVV10", "program": "our DFT code", "energy_above_hull_meV_per_atom": 26, "magnetic_order": "none"}, "notes_on_the_results": {"notes": ["Aligned by the mean electrostatic potential, HSE06's valence-band top lies 0.34 eV below r²SCAN+rVV10's, and its conduction-band bottom 0.12 eV above r²SCAN+rVV10's, whose bands overlap by 0.03 eV with the supercell's settings. Since its bands meet or nearly do, r²SCAN+rVV10's edges needn't be the same states as HSE06's, so whatever rests on them is rough. Spin–orbit coupling is left out, and may narrow that gap by up to a few tenths of an eV. Unless it is said below, a deep level stays put while those edges move, so its depth changes by that edge's shift.", "The level (+1/0) is shallow: no deeper state of its electron was found by a search that began in PBEsol, and a hydrogen-like model with a calculated band mass of 0.088 free-electron masses binds it by under 0.01 eV.", "At a charge of +1, it has 4 Te at 3.09 Å, where Ag had 4 Te at 2.75 Å.", "These energies put the crystal 26 meV per atom above its competing phases of other formulas, which is within the functional's error, so it is taken as level with them, which narrows the chemical potentials' range or fixes them.", "At a charge of −1 the extra electrons spread widely from each of the search's usual starting structures that settled in PBEsol, whose conduction band lies too low. So three distorted starting structures were relaxed again at a k-point where that band lies 0.23 eV higher. The lowest structure that kept those electrons localised gave no such state back at the usual k-point, with its atoms held. A DX centre isn't ruled out.", "With so narrow a gap in r²SCAN the bands are far from parabolic, so the band mass is rough, and so is a shallow level's depth. Only the nearest neighbours are listed, so longer bonds may be left out."]}, "run_times": {"this_property": ["Our DFT code, r²SCAN single point, 2 runs (8 atoms): 9 s (36 k-points) and 49 s (432 k-points) on 4 vCPUs (Intel Xeon).", "Our DFT code, r²SCAN single point with band energies, 3 runs (8 atoms): from 30 s (75 k-points, bands at 4 k-points) to 54 s (200 k-points, bands at 143 k-points) on 4 vCPUs, summing to 1.9 min.", "Our DFT code, r²SCAN single point with band energies (8 atoms, 200 k-points, bands at 476 k-points): 4 s on one H100 GPU.", "Our DFT code, HSE06 single point with band energies, 2 runs (8 atoms, 75 k-points): 65 s (bands at 3 k-points) and 1.9 min (bands at 2 k-points) on 16 vCPUs (AMD EPYC).", "Our DFT code, HSE06 single point (8 atoms, 75 k-points): 60 s on 16 vCPUs (Intel Xeon 6975P-C).", "Our DFT code, r²SCAN DFPT permittivity and Born charges with their ground state, stopped by an error (8 atoms, 32 k-points): 11 s on 16 vCPUs (AMD EPYC).", "Our DFT code, HSE06 DFPT permittivity and Born charges with their ground state (8 atoms, 32 k-points): 26 min on 16 vCPUs (Intel Xeon 6975P-C).", "Our DFT code, r²SCAN DFPT Γ-point phonons with their ground state (8 atoms, 32 k-points): 63 min on 4 vCPUs (Intel Xeon 6975P-C).", "pydefect, finite-size charge corrections, 9 runs: 2 to 3 s each on 4 vCPUs (AMD EPYC), summing to 25 s.", "Its runs, timed or not, include those on the perfect crystal, and any on an element, but not those behind its hull of competing phases."]}}